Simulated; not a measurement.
{"formula": "Ni3RhIr", "space_group": "P-1", "property": "plasma frequency and Fermi velocity", "method": {"name": "r²SCAN", "program": "The DFT code and BoltzTraP2 26.3.1", "known_error": "In our tests on 28 metals, its plasma frequencies missed the measured ones by 13% in the median and were mostly too high, most of all in the magnets Fe and FeSn, at 1.7 and 2.6 times the measured."}, "notes": ["BoltzTraP2 interpolated the bands from 14824 irreducible k-points. The sums over the Fermi surface are at 300 K, without spin–orbit coupling. The plasma frequency is Drude's, unscreened. All electrons are taken to have one mean free path λ, which isn't calculated. Correlations that make electrons heavier are left out.", "These are the figures of the magnetic order that is given, and can change much with that order.", "The remaining notes are on the crystal's structure and ground state.", "r²SCAN can give a metal moments that are too large, or that the real one lacks, and can choose the wrong order."], "structure": {"cell": {"a": 4.447, "b": 5.239, "c": 5.716, "alpha": 76.74, "beta": 75.43, "gamma": 72.91}, "sites": [["Ni", "2i", 0.0005, 0.2486, 0.4984], ["Ni", "2i", 0.1939, 0.0502, 0.1028], ["Ni", "2i", 0.1968, 0.5501, 0.1037], ["Rh", "2i", 0.3956, 0.3498, 0.7064], ["Ir", "2i", 0.3984, 0.8493, 0.7057]], "relaxed_in": "r²SCAN", "starting_structure": "a calculated one from the Alexandria database"}, "values": {"plasma_frequency_eV": 4.6, "rms_fermi_velocity_1e5_m_per_s": 3.14, "resistivity_times_mean_free_path_1e-16_ohm_m2": 8.33, "lowest_plasma_frequency_eV": 4.07, "highest_plasma_frequency_eV": 5.35, "resistivity_times_mean_free_path_along_best_axis_1e-16_ohm_m2": 6.65, "resistivity_times_mean_free_path_along_worst_axis_1e-16_ohm_m2": 9.88, "spin_polarisation_of_current_percent": 0}, "ground_state": {"method": "r²SCAN", "program": "dft", "energy_above_hull_meV_per_atom": 32, "magnetic_order": "ferromagnetic"}, "notes_on_the_results": {"notes": ["The plasma frequency is 5.35 eV at 2° from b, 4.29 at 23° from a and 4.07 at 18° from the normal to the ab plane, with a root mean square of 4.60.", "The resistivity times λ is 6.65 × 10⁻¹⁶ Ω m² at 3° from b, 9.20 at 18° from c and 9.88 at 13° from the normal to the bc plane, with a harmonic mean of 8.33.", "The mean plasma frequency is 3.26 eV for the majority spin and 3.26 eV for the minority spin, which add in squares. In these sums the two spins have 0.28 and 0.73 states per eV and atom, with root-mean-square velocities of 4.22 and 2.61 × 10⁵ m/s. With one relaxation time, the current's spin polarisation is 0%."]}, "run_times": {"this_property": ["r²SCAN single point with band energies, 69 runs (10 atoms, 704 k-points, spin-polarised): from 43 s (bands at 383 k-points) to 85 s (bands at 384 k-points) on 16 vCPUs (AMD EPYC), summing to 68 min.", "BoltzTraP2, band interpolation and Boltzmann transport, 3 runs (10 atoms, 22 bands): from 10 s (309 irreducible k-points) to 35 s (2,354 irreducible k-points) on 4 vCPUs (AMD EPYC), summing to 59 s.", "BoltzTraP2, band interpolation and Boltzmann transport, 2 runs (10 atoms, 22 bands): 1.8 min (6,902 irreducible k-points) and 12 min (14,824 irreducible k-points) on 32 vCPUs (Intel Xeon).", "Together these used 26 vCPU-hours."]}}